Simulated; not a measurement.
{"formula": "Ra2UF8", "space_group": "C2/m", "property": "orbital make-up of the electronic states", "method": {"name": "r²SCAN+U (U = 1 eV on uranium), with Löwdin's projections of the states", "program": "dft", "known_error": "We haven't tested it with a U on an f shell, and without a U another choice of orbitals often changes a share by 10 to 60% of itself, and typically moves a centre by 0.1 eV, or by 0.3 for an early metal's d and 0.7 for a metal's p."}, "notes": ["The DFT code projects the states on free atoms' orbitals, made orthogonal by Löwdin's method, and our own script averages over energy, so counts and shares are approximate.", "A shell's centre is the mean energy of the middle 80% of its filled states, over all its element's atoms, and its marks are the means around their 10% and 90% points. Its count includes its share of the bonds, so a formally empty shell has one too.", "What a shell has below the lowest energy that is counted, as in the 2s bands of N, O and F, is left out, so its count can be short.", "Energies are from the valence-band top, and states are counted down to −12 eV. A shell may have gaps between its marks, so its centre is a mean and needn't be a level. Weight in a distant band can pull a mark far out, and the centre too.", "The U lowers the filled states of the shell that it acts on and raises the empty ones, so these figures depend on its size.", "In reality the 5f states of U are much changed by spin–orbit coupling and by correlation, which are left out, so their figures are only a rough guide.", "The shares of the highest filled and the lowest empty state are means over any states that are degenerate with them. Those within 0.3 eV can differ, since a flatter band nearby can outweigh that state.", "The rest of the states lies in shells that aren't named, such as most elements' outer s, or in no orbital, as between the atoms. Most metals' empty p shells aren't projected on, so their neighbours' counts and shares take in part of that weight.", "The empty d shell of Ra is projected on for the shares, and not for the counts.", "The d shells of Ra and U are wide enough to take in part of the neighbours' states, so their weight in the filled states can be too high.", "The remaining notes are on the crystal's structure and ground state.", "Nearly all the compounds of Ra from which the hull is built are copies of like elements' compounds, so a missing competing phase is likelier than usual.", "The ground state's moments on uranium are the spins alone, without the orbital moments that spin–orbit coupling brings. The real moments on uranium, and their order, may be quite different, or they may vanish.", "In our tests on UO₂, CeO₂ and CeF₃, the gap in r²SCAN+U was about 1 to 3 eV too narrow (against the measured gaps in Chen and Kaltsoyannis, J. Phys. Chem. C 126, 11426, 2022; Lukens et al., Chemical Science, 2023; and Itoh et al., Journal of Luminescence, 2009).", "With spin–orbit coupling a gap in r²SCAN+U is usually too narrow, so it needn't be nearer the real one than the gap without.", "r²SCAN+U can choose the wrong magnetic order, or give one to a crystal that really has none."], "caution": "The crystal's structure or ground state is in some doubt; see the notes after the results.", "structure": {"cell": {"a": 15.511, "b": 4.333, "c": 5.827, "beta": 110.91}, "sites": [["Ra", "4i", 0.3255, 0, 0.3206], ["U", "2a", 0, 0, 0], ["F", "4i", 0.0949, 0, 0.3802], ["F", "4i", 0.128, 0, 0.9196], ["F", "4i", 0.2852, 0, 0.7471], ["F", "4i", 0.4902, 0, 0.1997]], "relaxed_in": "r²SCAN+U (U = 1 eV on uranium)", "starting_structure": "a guess, made by putting other elements into another crystal's structure, with its cell estimated from like compounds, by learned potentials and a fit to DFT's volumes"}, "values": {"filled_shells": {"U 6d": {"electrons_per_atom": 1.1, "centre_eV": -5.39, "lower_mark_eV": -6.3, "upper_mark_eV": -4.6}, "U 5f": {"electrons_per_atom": 2.6, "centre_eV": -1.07, "lower_mark_eV": -4.7, "upper_mark_eV": 0.0}, "F 2p": {"electrons_per_atom": 5.6, "centre_eV": -4.05, "lower_mark_eV": -5.6, "upper_mark_eV": -2.6}}, "shares_within_0.3_eV_of_the_valence_band_top_percent": {"U 5f": 94, "F 2p": 5, "the rest": 1}, "shares_within_0.3_eV_of_the_conduction_band_bottom_percent": {"U 5f": 92, "F 2p": 6, "the rest": 1}, "shares_of_the_highest_filled_state_percent": {"U 5f": 90, "F 2p": 8, "the rest": 1}, "shares_of_the_lowest_empty_state_percent": {"U 5f": 96, "F 2p": 3, "Ra 6d": 1}, "other_spins_edge_below_the_valence_band_top_eV": 2.5, "other_spins_edge_above_the_conduction_band_bottom_eV": 0.92, "top_and_bottom_have_opposite_spins": false}, "ground_state": {"method": "r²SCAN+U", "program": "dft", "energy_above_hull_meV_per_atom": 0, "magnetic_order": "ferromagnetic", "kind_of_order_is_decided_in_this_method": false}, "notes_on_the_results": {"notes": ["The remaining notes are on the crystal's structure and ground state.", "The magnetic order is undecided, since the lowest states are too close to rank with confidence.", "The electrons with a U may settle in several states, and this is the lowest that a search found in this cell."]}, "run_times": {"this_property": ["r²SCAN+U single point with density of states, 2 runs (11 atoms, 180 k-points, 1,960-point k-mesh for the density of states, spin-polarised): 97 s to 2.0 min each on 16 vCPUs (Intel Xeon).", "Of these, the runs added for the analysis of the shells (methods run: r²SCAN+U) used 31 vCPU-minutes.", "Of these, the runs added for the analysis of the band edges (methods run: r²SCAN+U) used 26 vCPU-minutes.", "A calculation may also rest on runs that weren't added for it."]}}